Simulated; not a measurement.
{"formula": "C7H9NO", "space_group": "Pc", "property": "electric field gradients and quadrupole couplings", "method": {"name": "r²SCAN+rVV10", "program": "dft", "known_error": "In our tests on 74 crystals, 83 quadrupole couplings of various elements lay typically 10% from the measured ones, and within 25% four times in five, though small ones can be far off."}, "notes": ["The gradients are for atoms at rest. Vzz is the tensor's principal value of largest size. A coupling is the size of eQVzz/h, for the isotope's tabulated quadrupole moment Q (Stone, IAEA, INDC(NDS)-0833, 2021). A site's number counts its element's sites in the structure's order.", "Our tests had no ²H, and no ¹⁴N in a molecule. Where water or a CH₃, NH₃ or NH₄ group turns, a measured coupling is an average, and can be far smaller.", "The remaining notes are on the crystal's structure and ground state.", "In a crystal of molecules, the gap in r²SCAN+rVV10 was typically 35 to 45% narrower than by G₀W₀ in our tests."], "values": {"sites": {"C1": {"Vzz_1e21_V_per_m2": 1.01, "asymmetry": 0.14}, "C2": {"Vzz_1e21_V_per_m2": 1.52, "asymmetry": 0.62}, "C3": {"Vzz_1e21_V_per_m2": -2.86, "asymmetry": 0.59}, "C4": {"Vzz_1e21_V_per_m2": 2.92, "asymmetry": 0.14}, "C5": {"Vzz_1e21_V_per_m2": 1.34, "asymmetry": 0.47}, "C6": {"Vzz_1e21_V_per_m2": -3.51, "asymmetry": 0.03}, "C7": {"Vzz_1e21_V_per_m2": -0.77, "asymmetry": 0.76}, "H1": {"Vzz_1e21_V_per_m2": 2.78, "asymmetry": 0.03, "isotope": "2H", "quadrupole_coupling_size_MHz": 0.192, "highest_NQR_line_MHz": 0.146}, "H2": {"Vzz_1e21_V_per_m2": 3.52, "asymmetry": 0.15, "isotope": "2H", "quadrupole_coupling_size_MHz": 0.244, "highest_NQR_line_MHz": 0.192}, "H3": {"Vzz_1e21_V_per_m2": 2.87, "asymmetry": 0.07, "isotope": "2H", "quadrupole_coupling_size_MHz": 0.198, "highest_NQR_line_MHz": 0.152}, "H4": {"Vzz_1e21_V_per_m2": 3.55, "asymmetry": 0.13, "isotope": "2H", "quadrupole_coupling_size_MHz": 0.245, "highest_NQR_line_MHz": 0.192}, "H5": {"Vzz_1e21_V_per_m2": 2.9, "asymmetry": 0.1, "isotope": "2H", "quadrupole_coupling_size_MHz": 0.201, "highest_NQR_line_MHz": 0.155}, "H6": {"Vzz_1e21_V_per_m2": 2.61, "asymmetry": 0.17, "isotope": "2H", "quadrupole_coupling_size_MHz": 0.18, "highest_NQR_line_MHz": 0.143}, "H7": {"Vzz_1e21_V_per_m2": 2.8, "asymmetry": 0.02, "isotope": "2H", "quadrupole_coupling_size_MHz": 0.193, "highest_NQR_line_MHz": 0.146}, "H8": {"Vzz_1e21_V_per_m2": 2.76, "asymmetry": 0.02, "isotope": "2H", "quadrupole_coupling_size_MHz": 0.191, "highest_NQR_line_MHz": 0.144}, "H9": {"Vzz_1e21_V_per_m2": 2.81, "asymmetry": 0.11, "isotope": "2H", "quadrupole_coupling_size_MHz": 0.194, "highest_NQR_line_MHz": 0.151}, "O": {"Vzz_1e21_V_per_m2": 14.5, "asymmetry": 0.6, "isotope": "17O", "quadrupole_coupling_size_MHz": 9.01, "highest_NQR_line_MHz": 2.54}, "N": {"Vzz_1e21_V_per_m2": -7.88, "asymmetry": 0.28, "Vzz_axis": "at 73° to the line to its nearest atom, an H", "isotope": "14N", "quadrupole_coupling_size_MHz": 3.9, "highest_NQR_line_MHz": 3.2}}}, "structure": {"cell": {"a": 5.483, "b": 7.705, "c": 7.733, "beta": 111.73}, "sites": [["C", "2a", 0, 0.1294, 0], ["C", "2a", 0.0461, 0.2997, 0.748], ["C", "2a", 0.255, 0.1743, 0.1168], ["C", "2a", 0.2974, 0.3442, 0.8683], ["C", "2a", 0.4043, 0.2833, 0.0503], ["C", "2a", 0.8977, 0.1911, 0.8172], ["C", "2a", 0.9344, 0.3617, 0.5507], ["H", "2a", 0.056, 0.4633, 0.5266], ["H", "2a", 0.2358, 0.0413, 0.3397], ["H", "2a", 0.4141, 0.4272, 0.8156], ["H", "2a", 0.4875, 0.1765, 0.3956], ["H", "2a", 0.6034, 0.3173, 0.139], ["H", "2a", 0.5637, 0.0659, 0.7552], ["H", "2a", 0.7359, 0.4129, 0.5157], ["H", "2a", 0.9219, 0.2558, 0.4528], ["H", "2a", 0.8805, 0.0468, 0.0507], ["O", "2a", 0.6555, 0.1469, 0.6977], ["N", "2a", 0.3678, 0.0984, 0.2941]], "relaxed_in": "r²SCAN+rVV10", "starting_structure": "a measured one from the Crystallography Open Database"}, "ground_state": {"method": "r²SCAN+rVV10", "program": "dft", "energy_above_hull_meV_per_atom": 125, "magnetic_order": "none"}, "notes_on_the_results": {"notes": ["By Löwdin's projections, N's p orbital along the axis of Vzz holds 1.68 electrons, and the two across it 1.27 each on average. These counts move charge from anions to cations, so they compare only between sites with like neighbours, and to about 0.03 electron. In our tests such counts followed large changes of a gradient, but not always those of about 10%.", "The remaining notes are on the crystal's structure and ground state.", "Its volume ends 6% smaller than in the measured structure from which it began. The calculation leaves out thermal and zero-point expansion."]}, "run_times": {"this_property": ["r²SCAN+rVV10 single point with electric field gradients (36 atoms, 150 k-points): 21 s on 16 vCPUs (Intel Xeon).", "r²SCAN+rVV10 single point (36 atoms, 150 k-points): 16 s on 16 vCPUs (AMD EPYC).", "Together these used 9.9 vCPU-minutes."]}}